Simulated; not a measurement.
{"formula": "Fr4BeBi2", "space_group": "R-3m", "property": "refractive index and optical absorption", "method": {"name": "r²SCAN+rVV10 by independent particles, moved to HSE06's gap, without excitons, local fields, phonons or spin–orbit coupling", "program": "dft", "known_error": "In our test on PbTe, whose gap spin–orbit coupling nearly closes, this method falsely made it a solar cell of 28% efficiency."}, "notes": ["If p, d or f levels of Bi form a band edge, spin–orbit coupling mixes them, which can brighten a weak or forbidden transition, though not one that parity forbids, and can shrink the spread between polarisations.", "The onsets share the error of HSE06's gap. In our tests on 56 compounds of Tl, Pb or Bi, HSE06 without spin–orbit coupling missed the measured gap by 0.5 eV on average, and was usually too wide.", "The remaining notes are on the crystal's structure and ground state.", "Nearly all the compounds of Fr from which the hull is built are copies of like elements' compounds, so a missing competing phase is likelier than usual.", "The ground state's two gaps alone don't show whether spin–orbit coupling has inverted the bands.", "Without spin–orbit coupling, the gap in r²SCAN+rVV10 of a compound of Pb, Bi or Po can be far wider than the real one, as it is in PbTe and Bi₂Te₃.", "With spin–orbit coupling a gap in r²SCAN+rVV10 is usually too narrow, unless the bands are inverted, so it needn't be nearer the real one than the gap without."], "caution": "Some of these results are doubtful; see the notes after them.", "structure": {"cell": {"a": 6.574, "c": 29.988}, "sites": [["Fr", "6c", 0, 0, 0.2085], ["Fr", "6c", 0, 0, 0.3641], ["Be", "3a", 0, 0, 0], ["Bi", "6c", 0, 0, 0.0782]], "relaxed_in": "r²SCAN+rVV10", "starting_structure": "a guess, made by putting other elements into a structure that a learned potential had relaxed, and scaling its cell"}, "values": {"refractive_index_at_long_wavelengths": 2.49, "electronic_permittivity": 6.21, "refractive_index_at_589_nm": 3.24, "refractive_index_at_589_nm_by_polarisation": {"across c": 2.92, "along c": 3.81}, "birefringence_at_long_wavelengths": 0.252, "birefringence_at_589_nm": 0.888, "abbe_number": null, "onset_of_direct_absorption_at_1_per_μm_eV": 1.65, "onset_above_band_gap_eV": 0.89, "onset_of_direct_absorption_at_10_per_μm_eV": 2.09, "direct_absorption_at_589_nm_per_μm": 11, "efficiency_of_an_ideal_solar_cell_0.5_μm_thick_by_direct_absorption_percent": 11.1}, "ground_state": {"method": "r²SCAN+rVV10", "program": "dft", "energy_above_hull_meV_per_atom": 37, "magnetic_order": "none"}, "notes_on_the_results": {"notes": ["Spin–orbit coupling takes much of HSE06's least direct gap, so this spectrum, which lacks it, may be far from the real one.", "Every transition is moved up by 0.22 eV, which makes the least direct gap 1.01 eV, as in HSE06. The band gap in HSE06 is 0.76 eV, and without phonons nothing is absorbed between the two.", "The transition across r²SCAN+rVV10's least direct gap, at Γ, is forbidden or nearly so: its Kane energy 2|p|²/m is under 0.01 eV. The first transition at that point whose mean Kane energy is 1 eV or more lies 0.63 eV higher.", "Direct absorption that is under 1 per μm, but can still matter in a thick piece, begins at the least direct gap of 1.01 eV.", "Some polarisation reaches 1 per μm at 1.64 eV, and at 1.75 eV all of them do, a spread of 0.10 eV. By axis, it is first reached at 1.64 eV across c and 1.75 eV along c.", "Up to 8 eV, the mean ε₂, smoothed by 0.1 eV, has a peak of 8.1 at 2.7 eV.", "Light of 589 nm lies above the direct gap, so the index there is the real part of a complex one, which we haven't tested and which can change fast with the wavelength. The mean index rises by 0.1602 from 656 to 486 nm, for an Abbe number of 14.0, which doesn't count, since the crystal absorbs at or near those wavelengths.", "Sunlight (AM1.5G) offers 57.1 mA/cm² above the band gap of 0.76 eV, of which a film 500 nm thick on a mirror, with no reflection at its front, absorbs 26.3 by direct transitions. With only the radiative loss of a perfect absorber with that gap, a film's efficiency would be 11.1%.", "Spin–orbit coupling, which is left out, narrows the least direct gap by 0.51 eV, and may move the onsets by as much. A solar cell's efficiency could be far from this one.", "Spin–orbit coupling may invert these bands, which would make this spectrum's edge false."]}, "run_times": {"this_property": ["HSE06 single point with band energies (7 atoms, 49 k-points, bands at 3 k-points): 20 s on 32 vCPUs (Intel Xeon).", "r²SCAN+rVV10 single point with independent-particle optics, 2 runs (7 atoms, 108 k-points): 50 s (1 k-point for the optics, 15 empty bands) and 16 min (61 empty bands, k·p interpolation between the k-points) on 4 vCPUs (Intel Xeon).", "Together these used 76 vCPU-minutes."]}}